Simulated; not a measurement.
{"formula": "BaLaGa", "space_group": "P4/nmm", "property": "electric field gradients and quadrupole couplings", "method": {"name": "r²SCAN+rVV10", "program": "dft", "known_error": "These runs use the DFT code's usual PAW data, as the ground state did."}, "notes": ["The gradients are for atoms at rest. Vzz is the tensor's principal value of largest size. A coupling is the size of eQVzz/h, for the isotope's tabulated quadrupole moment Q (Stone, IAEA, INDC(NDS)-0833, 2021).", "The gradients are those of the magnetic state, whose order, uneven filling of the orbitals or slight distortion can give a site a gradient or an asymmetry that the structure's symmetry forbids. Where it makes a site's atoms differ, the largest is given. An NQR line leaves out the hyperfine field of that order, which would split it.", "The remaining notes are on the crystal's structure and ground state.", "r²SCAN+rVV10 can give a metal moments that are too large, or that the real one lacks, and can choose the wrong order."], "caution": "Some of these results are doubtful; see the notes after them.", "values": {"sites": {"Ba": {"Vzz_1e21_V_per_m2": 1.03, "asymmetry": 0.2, "isotope": "137Ba", "quadrupole_coupling_size_MHz": 5.89, "highest_NQR_line_MHz": 2.96}, "La": {"Vzz_1e21_V_per_m2": 11.8, "asymmetry": 0.0, "isotope": "139La", "quadrupole_coupling_size_MHz": 58.5, "highest_NQR_line_MHz": 12.5}, "Ga": {"Vzz_1e21_V_per_m2": -3.53, "asymmetry": 0.03, "Vzz_axis": "along c", "isotope": "69Ga", "quadrupole_coupling_size_MHz": 14.6, "highest_NQR_line_MHz": 7.29}}}, "structure": {"origin_choice": 2, "cell": {"a": 4.043, "c": 13.239}, "sites": [["Ba", "2c", 0.25, 0.25, 0.1485], ["La", "2c", 0.25, 0.25, 0.4114], ["Ga", "2c", 0.25, 0.25, 0.6932]], "relaxed_in": "r²SCAN+rVV10", "starting_structure": "a calculated one from the Alexandria database"}, "ground_state": {"method": "r²SCAN+rVV10", "program": "dft", "energy_above_hull_meV_per_atom": 63, "magnetic_order": "antiferromagnetic", "kind_of_order_is_decided_in_this_method": false}, "notes_on_the_results": {"notes": ["At Ba and La, a coarser mesh of k-points may change the gradient by up to a quarter, or by 0.04 × 10²¹ V/m² where it is small.", "The remaining notes are on the crystal's structure and ground state.", "The crystal's relaxation began in space group Pmmn with 6 atoms in the primitive cell, and ended within 0.03 Å of the higher symmetry of space group P4/nmm.", "The magnetic order is undecided, since the lowest states are too close to rank with confidence."]}, "run_times": {"this_property": ["r²SCAN+rVV10 single point with electric field gradients (12 atoms, 468 k-points, spin-polarised): 2.4 min on 16 vCPUs (Intel Xeon).", "r²SCAN+rVV10 single point with electric field gradients on a coarser k-mesh as a check (12 atoms, 200 k-points, spin-polarised): 5.6 min on 4 vCPUs (Intel Xeon).", "Together these used 60 vCPU-minutes."]}}